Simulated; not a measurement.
{"formula": "Zn2GeSiN4", "space_group": "I-4", "property": "relaxed structure and formation energy", "method": {"name": "r²SCAN", "program": "dft", "known_error": "On compounds other than oxides and halides in our tests, it missed measured formation enthalpies by 0.06 eV per atom and volumes by 1.6% on average. Its competing phases and elements may have used any of our builds. Put on one zero, their energies agreed within 0.13 meV per atom in nine of ten, but about one magnetic run in fifty ended in another state."}, "notes": ["A learned potential took the relaxation's first steps, and DFT finished it. No distortion of lower symmetry was looked for, except any that an order of spins or orbitals brings, so the crystal may be unstable against one.", "The hull is built from a list of measured and predicted phases of these elements, in the same method. Most of those were relaxed by a learned potential and then loosely by DFT, which in a few left the potential's cell as it was.", "A label such as Zn1 counts that element's sites, in the structure's order.", "The formation energy is relative to hcp Zn, diamond Ge, diamond Si and N₂ molecules.", "The gap in r²SCAN is typically 20 to 30% too narrow, by our tests."], "structure": {"cell": {"a": 4.496, "c": 8.515}, "sites": [["Zn", "2a", 0, 0, 0], ["Zn", "2c", 0, 0.5, 0.25], ["Ge", "2b", 0, 0, 0.5], ["Si", "2d", 0, 0.5, 0.75], ["N", "8g", 0.2059, 0.2607, 0.6299]], "relaxed_in": "r²SCAN", "before_relaxation": {"source": "a calculated one from the Open Quantum Materials Database", "space_group": "I-4", "cell": {"a": 4.52, "c": 8.564}, "sites": [["Zn", "2a", 0, 0, 0], ["Zn", "2c", 0, 0.5, 0.25], ["Ge", "2b", 0, 0, 0.5], ["Si", "2d", 0, 0.5, 0.75], ["N", "8g", 0.2053, 0.2611, 0.6301]]}}, "values": {"formation_energy_eV_per_atom": -0.642, "energy_above_hull_meV_per_atom": 9, "cohesive_energy_eV_per_atom": 4.47, "band_gap_eV": 3.01, "gap_is_direct": false, "least_direct_gap_eV": 3.02, "density_g_per_cm3": 5.55, "volume_Å3_per_atom": 10.76, "magnetic_order": "none", "dimensions_of_bonding": 3, "is_polar": false, "nearest_neighbours_Å": {"Si–N": 1.75, "Ge–N": 1.86, "Zn–N": 2.03}, "neighbours": {"Zn1": "4 N at 2.03 Å [ZnN₄ tetrahedron, angles 107 to 114°]", "Zn2": "4 N at 2.04 Å [ZnN₄ tetrahedron, angles 105 to 120°]", "Ge": "4 N at 1.86 Å [GeN₄ tetrahedron]", "Si": "4 N at 1.75 Å [SiN₄ tetrahedron]", "N": "1 Si at 1.75 Å, 1 Ge at 1.86 Å and 2 Zn at 2.03 and 2.04 Å"}, "shortest_distances_of_other_pairs_Å": {"Zn–Zn": 3.1, "Zn–Ge": 3.1, "Zn–Si": 3.1, "Ge–Si": 3.1}, "lowest_mixture_of_other_formulas": [{"formula": "ZnGeN2", "space_group": "Pna2_1", "share_of_atoms": 0.5, "formation_energy_eV_per_atom": -0.336, "structure_is_from": "the Materials Project"}, {"formula": "ZnSiN2", "space_group": "Pna2_1", "share_of_atoms": 0.5, "formation_energy_eV_per_atom": -0.967, "structure_is_from": "the Materials Project"}], "energy_above_that_mixture_meV_per_atom": 9}, "notes_on_the_results": {"notes": ["Through its 4 N, each Zn shares corners with 4 Zn (Zn–N–Zn 99°), 4 Ge and 4 Si. Through its 4 N, Ge shares corners with 8 Zn and 4 Si. Through its 4 N, Si shares corners with 8 Zn and 4 Ge.", "Another structure of this formula, one from the Materials Project in space group P2_1, lies 4 meV per atom below the crystal, which counts as a tie, and has nearly the same volume.", "No moments survive from a start with parallel spins.", "The band gap is indirect, from a point near k = (0.59, 0, 0) to Γ. The least direct gap lies at Γ. Here k is in the reciprocal axes of the conventional cell."]}, "run_times": {"relaxation_and_ground_state": ["The learned potential PET-MAD, first guess at the structure, which DFT may not use (8 atoms): 9 s on 4 vCPUs (AMD EPYC).", "r²SCAN single point, 2 runs (8 atoms): 16 s (5×5×5 k-mesh, spin-polarised) and 19 s (432 k-points) on 4 vCPUs (Intel Xeon).", "r²SCAN relaxation (8 atoms, 5×5×5 k-mesh, 5 steps): 15 s on 4 vCPUs (Intel Xeon).", "r²SCAN single point with band energies, 2 runs (8 atoms, 5×5×5 k-mesh): 6 s (bands at 28 k-points) and 22 s (bands at 97 k-points) on 4 vCPUs (Intel Xeon).", "Together these used 5.8 vCPU-minutes."]}}